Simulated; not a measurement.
{"material": "monolayer BiOCl on Pb(111)", "family": "contacts to monolayer semiconductors", "design": {"channel": "BiOCl", "contact": "Pb", "face": null}, "system": "monolayer BiOCl on Pb(111)", "channel": "BiOCl", "contact": "Pb", "contact_structure": "fcc", "contact_face": "(111)", "method": "One unstrained sheet on a slab of the contact, relaxed in r²SCAN+rVV10 by our DFT code, with 0.1 eV of Gaussian smearing, from a structure that the learned potential PET-MAD had chosen and relaxed. The Fermi level and the electrostatic potential are from r²SCAN+rVV10 single points in our DFT code. The work of separation is from r²SCAN+rVV10 single points on the whole and its two parts, in our DFT code. The free sheet's HSE06 band edges, from our DFT code, with spin–orbit shifts from HSE06 runs with and without the coupling in our DFT code, are placed by the electrostatic potential at the sheet's innermost atoms. The values are the cells' weighted mean. The check against measurements used spin–orbit shifts from r²SCAN+rVV10 in VASP, and wasn't repeated with the shifts that are used here.", "check_against_measurements": {"summary": "Against published spectra of 18 monolayers on clean conductors (such as those of Bruix et al.), hole barriers were 0.20 eV off (root mean square, and 0.64 at worst), and the change from one channel to another 0.13 eV off, while three monolayer transistors' electron barriers (Xing et al. and Liu et al.) were 0.16 to 0.63 eV under the calculated ones. The change from one contact to another is much less sure: in those spectra it was 0.23 eV off, no better than predicting no change (0.20), and in devices, mostly of thicker flakes that were calculated as one sheet, it was 0.34 eV off against 0.42, a gain that rests on one laboratory's series, with only 5 of 14 large calculated changes measured at half their size or more. One more measured contact gave no result, as its relaxation didn't settle. A later comparison, with one spectrum each of MoSSe, WSSe, PtTe₂, phosphorene, arsenene and PbI₂ (such as that of Sakano et al.), was worse: their hole barriers were 0.38 eV off (0.73 for phosphorene), and a change of channel 0.41 eV, against 0.73 for predicting none. Beyond those, only the dichalcogenides of Mo and W, PtSe₂, InSe and GaSe were compared. The other properties, the metallic compounds and most of the other contacts weren't.", "properties": {"electron barrier": {"bar": "missed, with an error of 0.23 eV in a change of contact in spectra, against 0.20 for predicting no change, though it met the bar in devices and, over all the spectra, for a change of channel", "least_change_taken_as_resolved": "0.45 eV"}, "hole barrier": {"bar": "missed, with an error of 0.23 eV in a change of contact in spectra, against 0.20 for predicting no change, though it met the bar in devices and, over all the spectra, for a change of channel", "least_change_taken_as_resolved": "0.45 eV"}}, "failed": {"a barrier's change between two contacts, against spectra": "an error in a change of 0.23 eV, against a bar of 0.40 and 0.20 for predicting no change, though it beat that against devices"}}, "limits": "This is an ideal, clean and static contact to an undoped sheet, unlike a metal that is evaporated straight onto one. The free sheet's edges are moved rigidly, which leaves out the contact's screening of the gap and the mixing of their states. Barriers read from transistors can be far lower. Only pure Fe, Co and Ni have spin, and no charge density wave is looked for, though a contact's free top layer can relax into one. The sheet can shift one thin slab's work function by up to about 0.3 eV.", "caution": "Some of these results are doubtful; see the notes after them.", "definitions": "The electron barrier is the sheet's conduction edge less the Fermi level, and the hole barrier the Fermi level less its valence edge. The spacing is between the two facing planes of atoms. The work of separation parts the two without letting either relax.", "free_sheet": {"structure": "matlockite type", "lattice_A": [3.851, 3.851], "ionisation_energy_eV": 8.152, "electron_affinity_eV": 4.731}, "values": {"electron_barrier_eV": -0.44, "hole_barrier_eV": 3.862, "work_function_of_slab_underside_eV": 3.804, "vacuum_level_change_on_adding_sheet_eV": 0.525, "rigid_work_of_separation_J_per_m2": 0.294, "spacing_between_outer_planes_A": 3.344}, "cells": [{"contact_thickness": "4 planes", "contact_strains": [0.0235, -0.0373], "area_A2": 178.01, "weight": 0.5, "values": {"electron_barrier_eV": -0.398, "hole_barrier_eV": 3.82, "work_function_of_slab_underside_eV": 3.956, "vacuum_level_change_on_adding_sheet_eV": 0.415, "rigid_work_of_separation_J_per_m2": 0.27, "spacing_between_outer_planes_A": 3.387}, "largest_force_eV_per_A": 0.007, "structure_from_learned_potential": {"cell_A": [[3.851, 11.554, 0.0], [-15.406, 0.0, 0.0], [0.0, 0.0, 31.266]], "symbols": ["Bi", "Cl", "Bi", "O", "O", "Cl", "Bi", "Cl", "Bi", "O", "O", "Cl", "Bi", "Cl", "Bi", "O", "O", "Cl", "Bi", "Cl", "Bi", "O", "O", "Cl", "Bi", "Cl", "Bi", "O", "O", "Cl", "Bi", "Cl", "Bi", "O", "O", "Cl", "Bi", "Cl", "Bi", "O", "O", "Cl", "Bi", "Cl", "Bi", "O", "O", "Cl", "Bi", "Cl", "Bi", "O", "O", "Cl", "Bi", "Cl", "Bi", "O", "O", "Cl", "Bi", "Cl", "Bi", "O", "O", "Cl", "Bi", "Cl", "Bi", "O", "O", "Cl", "Pb", "Pb", "Pb", "Pb", "Pb", "Pb", "Pb", "Pb", "Pb", "Pb", "Pb", "Pb", "Pb", "Pb", "Pb", "Pb", "Pb", "Pb", "Pb", "Pb", "Pb", "Pb", "Pb", "Pb", "Pb", "Pb", "Pb", "Pb", "Pb", "Pb", "Pb", "Pb", "Pb", "Pb", "Pb", "Pb", "Pb", "Pb", "Pb", "Pb", "Pb", "Pb", "Pb", "Pb", "Pb", "Pb", "Pb", "Pb", "Pb", "Pb", "Pb", "Pb", "Pb", "Pb", "Pb", "Pb", "Pb", "Pb", "Pb", "Pb", "Pb", "Pb", "Pb", "Pb", "Pb", "Pb", "Pb", "Pb"], "positions_A": [[-22.503, 9.384, 22.875], [-20.576, 11.308, 24.265], [-20.576, 11.308, 20.353], [-22.502, 11.308, 21.592], [-20.577, 9.383, 21.595], [-22.506, 9.378, 18.864], [-22.502, 13.234, 22.874], [-20.575, 15.16, 24.266], [-20.574, 15.159, 20.353], [-22.501, 15.16, 21.595], [-20.575, 13.233, 21.596], [-22.5, 13.235, 18.869], [-22.5, 17.085, 22.877], [-20.574, 19.012, 24.264], [-20.574, 19.007, 20.351], [-22.499, 19.01, 21.595], [-20.574, 17.084, 21.596], [-22.492, 17.081, 18.873], [-18.652, 9.38, 22.878], [-16.722, 11.308, 24.265], [-16.728, 11.31, 20.36], [-18.652, 11.308, 21.599], [-16.724, 9.382, 21.597], [-18.656, 9.388, 18.882], [-18.653, 13.233, 22.882], [-16.722, 15.161, 24.266], [-16.73, 15.16, 20.357], [-18.65, 15.159, 21.599], [-16.726, 13.234, 21.599], [-18.654, 13.234, 18.87], [-18.651, 17.086, 22.88], [-16.723, 19.012, 24.265], [-16.729, 19.01, 20.354], [-18.65, 19.01, 21.596], [-16.726, 17.085, 21.596], [-18.653, 17.076, 18.864], [-14.798, 9.385, 22.878], [-12.869, 11.307, 24.263], [-12.87, 11.307, 20.354], [-14.797, 11.308, 21.597], [-12.871, 9.382, 21.594], [-14.801, 9.369, 18.881], [-14.798, 13.235, 22.878], [-12.87, 15.16, 24.263], [-12.868, 15.159, 20.357], [-14.798, 15.159, 21.596], [-12.87, 13.233, 21.596], [-14.806, 13.224, 18.892], [-14.799, 17.085, 22.876], [-12.87, 19.011, 24.264], [-12.872, 19.012, 20.353], [-14.8, 19.011, 21.594], [-12.872, 17.086, 21.595], [-14.808, 17.087, 18.888], [-10.944, 9.383, 22.874], [-9.02, 11.308, 24.264], [-9.02, 11.306, 20.344], [-10.944, 11.308, 21.593], [-9.019, 9.383, 21.591], [-10.942, 9.383, 18.872], [-10.944, 13.233, 22.877], [-9.019, 15.16, 24.264], [-9.02, 15.16, 20.355], [-10.945, 15.16, 21.597], [-9.02, 13.234, 21.591], [-10.95, 13.232, 18.866], [-10.947, 17.088, 22.879], [-9.018, 19.011, 24.263], [-9.019, 19.011, 20.355], [-10.946, 19.011, 21.595], [-9.02, 17.086, 21.596], [-10.953, 17.081, 18.87], [0.758, 10.252, 15.656], [0.525, 6.852, 15.657], [0.303, 3.444, 15.651], [0.075, 0.037, 15.647], [-2.402, 8.867, 15.68], [-2.637, 5.476, 15.662], [-2.87, 2.088, 15.661], [-5.35, 10.936, 15.645], [-5.571, 7.529, 15.645], [-5.803, 4.121, 15.655], [-6.034, 0.717, 15.667], [-8.525, 9.564, 15.674], [-8.749, 6.179, 15.662], [-8.98, 2.787, 15.655], [-11.708, 8.183, 15.653], [-11.927, 4.779, 15.664], [-12.147, 1.387, 15.674], [2.719, 9.968, 12.878], [-12.914, 6.57, 12.878], [-13.14, 3.172, 12.878], [-9.515, 11.328, 12.878], [-0.453, 8.609, 12.878], [-0.68, 5.211, 12.878], [-0.906, 1.812, 12.878], [-3.398, 10.648, 12.878], [-3.625, 7.25, 12.878], [-3.852, 3.852, 12.878], [-4.078, 0.453, 12.878], [-6.57, 9.289, 12.878], [-6.797, 5.89, 12.878], [-7.023, 2.492, 12.878], [-9.742, 7.93, 12.878], [-9.968, 4.531, 12.878], [-10.195, 1.133, 12.878], [-10.648, 9.742, 9.782], [-10.875, 6.344, 9.782], [-11.101, 2.945, 9.782], [-7.476, 11.101, 9.782], [1.586, 8.383, 9.782], [1.359, 4.984, 9.782], [-14.273, 1.586, 9.782], [-1.359, 10.422, 9.782], [-1.586, 7.023, 9.782], [-1.812, 3.625, 9.782], [-2.039, 0.227, 9.782], [-4.531, 9.062, 9.782], [-4.758, 5.664, 9.782], [-4.984, 2.266, 9.782], [-7.703, 7.703, 9.782], [-7.93, 4.305, 9.782], [-8.156, 0.906, 9.782], [-8.609, 9.515, 7.0], [-8.836, 6.117, 7.0], [-9.062, 2.719, 7.0], [-5.437, 10.875, 7.0], [-11.781, 8.156, 7.0], [-12.008, 4.758, 7.0], [-12.234, 1.359, 7.0], [0.68, 10.195, 7.0], [0.453, 6.797, 7.0], [0.227, 3.398, 7.0], [0.0, 0.0, 7.0], [-2.492, 8.836, 7.0], [-2.719, 5.437, 7.0], [-2.945, 2.039, 7.0], [-5.664, 7.476, 7.0], [-5.89, 4.078, 7.0], [-6.117, 0.68, 7.0]]}, "structure_after_dft": {"cell_A": [[3.851, 11.554, 0.0], [-15.406, 0.0, 0.0], [0.0, 0.0, 31.266]], "symbols": ["Bi", "Cl", "Bi", "O", "O", "Cl", "Bi", "Cl", "Bi", "O", "O", "Cl", "Bi", "Cl", "Bi", "O", "O", "Cl", "Bi", "Cl", "Bi", "O", "O", "Cl", "Bi", "Cl", "Bi", "O", "O", "Cl", "Bi", "Cl", "Bi", "O", "O", "Cl", "Bi", "Cl", "Bi", "O", "O", "Cl", "Bi", "Cl", "Bi", "O", "O", "Cl", "Bi", "Cl", "Bi", "O", "O", "Cl", "Bi", "Cl", "Bi", "O", "O", "Cl", "Bi", "Cl", "Bi", "O", "O", "Cl", "Bi", "Cl", "Bi", "O", "O", "Cl", "Pb", "Pb", "Pb", "Pb", "Pb", "Pb", "Pb", "Pb", "Pb", "Pb", "Pb", "Pb", "Pb", "Pb", "Pb", "Pb", "Pb", "Pb", "Pb", "Pb", "Pb", "Pb", "Pb", "Pb", "Pb", "Pb", "Pb", "Pb", "Pb", "Pb", "Pb", "Pb", "Pb", "Pb", "Pb", "Pb", "Pb", "Pb", "Pb", "Pb", "Pb", "Pb", "Pb", "Pb", "Pb", "Pb", "Pb", "Pb", "Pb", "Pb", "Pb", "Pb", "Pb", "Pb", "Pb", "Pb", "Pb", "Pb", "Pb", "Pb", "Pb", "Pb", "Pb", "Pb", "Pb", "Pb", "Pb", "Pb"], "positions_A": [[-22.504, 9.382, 22.882], [-20.58, 11.308, 24.267], [-20.578, 11.307, 20.354], [-22.504, 11.307, 21.612], [-20.579, 9.381, 21.613], [-22.499, 9.381, 18.946], [-22.503, 13.233, 22.88], [-20.58, 15.159, 24.266], [-20.576, 15.159, 20.352], [-22.503, 15.158, 21.611], [-20.577, 13.233, 21.612], [-22.498, 13.233, 18.95], [-22.502, 17.083, 22.88], [-20.579, 19.01, 24.266], [-20.576, 19.01, 20.353], [-22.502, 19.01, 21.611], [-20.577, 17.085, 21.611], [-22.499, 17.087, 18.951], [-18.654, 9.38, 22.884], [-16.726, 11.306, 24.268], [-16.729, 11.306, 20.36], [-18.653, 11.307, 21.615], [-16.727, 9.38, 21.615], [-18.656, 9.385, 18.957], [-18.654, 13.232, 22.884], [-16.727, 15.158, 24.268], [-16.73, 15.158, 20.358], [-18.653, 15.158, 21.614], [-16.728, 13.231, 21.615], [-18.653, 13.237, 18.949], [-18.653, 17.084, 22.883], [-16.728, 19.01, 24.267], [-16.73, 19.01, 20.356], [-18.653, 19.01, 21.613], [-16.728, 17.084, 21.614], [-18.65, 17.085, 18.946], [-14.8, 9.381, 22.885], [-12.873, 11.306, 24.266], [-12.873, 11.306, 20.359], [-14.801, 11.305, 21.615], [-12.874, 9.38, 21.613], [-14.804, 9.372, 18.958], [-14.801, 13.232, 22.884], [-12.873, 15.157, 24.267], [-12.873, 15.157, 20.359], [-14.801, 15.157, 21.615], [-12.874, 13.231, 21.614], [-14.805, 13.225, 18.964], [-14.802, 17.083, 22.884], [-12.874, 19.008, 24.267], [-12.874, 19.009, 20.36], [-14.801, 19.009, 21.615], [-12.874, 17.082, 21.615], [-14.806, 17.083, 18.964], [-10.947, 9.38, 22.882], [-9.023, 11.307, 24.266], [-9.022, 11.306, 20.354], [-10.948, 11.306, 21.612], [-9.022, 9.382, 21.61], [-10.947, 9.384, 18.95], [-10.948, 13.231, 22.884], [-9.022, 15.158, 24.266], [-9.023, 15.157, 20.355], [-10.948, 15.158, 21.613], [-9.023, 13.232, 21.611], [-10.95, 13.233, 18.948], [-10.948, 17.084, 22.884], [-9.022, 19.009, 24.266], [-9.022, 19.009, 20.356], [-10.949, 19.008, 21.614], [-9.023, 17.083, 21.612], [-10.952, 17.079, 18.951], [0.729, 10.269, 15.56], [0.501, 6.865, 15.564], [0.274, 3.452, 15.567], [0.045, 0.036, 15.566], [-2.428, 8.878, 15.567], [-2.658, 5.494, 15.562], [-2.89, 2.108, 15.562], [-5.388, 10.934, 15.566], [-5.609, 7.523, 15.567], [-5.828, 4.115, 15.569], [-6.052, 0.715, 15.57], [-8.569, 9.568, 15.567], [-8.794, 6.182, 15.569], [-9.019, 2.786, 15.568], [-11.737, 8.181, 15.564], [-11.966, 4.783, 15.564], [-12.194, 1.395, 15.565], [2.719, 9.968, 12.813], [-12.914, 6.57, 12.813], [-13.14, 3.172, 12.813], [-9.515, 11.328, 12.813], [-0.453, 8.609, 12.813], [-0.68, 5.211, 12.813], [-0.906, 1.812, 12.813], [-3.398, 10.648, 12.813], [-3.625, 7.25, 12.813], [-3.852, 3.852, 12.813], [-4.078, 0.453, 12.813], [-6.57, 9.289, 12.813], [-6.797, 5.89, 12.813], [-7.023, 2.492, 12.813], [-9.742, 7.93, 12.813], [-9.968, 4.531, 12.813], [-10.195, 1.133, 12.813], [-10.648, 9.742, 9.793], [-10.875, 6.344, 9.793], [-11.101, 2.945, 9.793], [-7.476, 11.101, 9.793], [1.586, 8.383, 9.793], [1.359, 4.984, 9.793], [-14.273, 1.586, 9.793], [-1.359, 10.422, 9.793], [-1.586, 7.023, 9.793], [-1.812, 3.625, 9.793], [-2.039, 0.227, 9.793], [-4.531, 9.062, 9.793], [-4.758, 5.664, 9.793], [-4.984, 2.266, 9.793], [-7.703, 7.703, 9.793], [-7.93, 4.305, 9.793], [-8.156, 0.906, 9.793], [-8.609, 9.515, 7.046], [-8.836, 6.117, 7.046], [-9.062, 2.719, 7.046], [-5.437, 10.875, 7.046], [-11.781, 8.156, 7.046], [-12.008, 4.758, 7.046], [-12.234, 1.359, 7.046], [0.68, 10.195, 7.046], [0.453, 6.797, 7.046], [0.227, 3.398, 7.046], [0.0, 0.0, 7.046], [-2.492, 8.836, 7.046], [-2.719, 5.437, 7.046], [-2.945, 2.039, 7.046], [-5.664, 7.476, 7.046], [-5.89, 4.078, 7.046], [-6.117, 0.68, 7.046]]}}, {"contact_thickness": "5 planes", "contact_strains": [0.0235, -0.0373], "area_A2": 178.01, "weight": 0.5, "values": {"electron_barrier_eV": -0.482, "hole_barrier_eV": 3.903, "work_function_of_slab_underside_eV": 3.652, "vacuum_level_change_on_adding_sheet_eV": 0.634, "rigid_work_of_separation_J_per_m2": 0.318, "spacing_between_outer_planes_A": 3.301}, "largest_force_eV_per_A": 0.04, "structure_from_learned_potential": {"cell_A": [[3.851, 11.554, 0.0], [-15.406, 0.0, 0.0], [0.0, 0.0, 34.121]], "symbols": ["Bi", "Cl", "Bi", "O", "O", "Cl", "Bi", "Cl", "Bi", "O", "O", "Cl", "Bi", "Cl", "Bi", "O", "O", "Cl", "Bi", "Cl", "Bi", "O", "O", "Cl", "Bi", "Cl", "Bi", "O", "O", "Cl", "Bi", "Cl", "Bi", "O", "O", "Cl", "Bi", "Cl", "Bi", "O", "O", "Cl", "Bi", "Cl", "Bi", "O", "O", "Cl", "Bi", "Cl", "Bi", "O", "O", "Cl", "Bi", "Cl", "Bi", "O", "O", "Cl", "Bi", "Cl", "Bi", "O", "O", "Cl", "Bi", "Cl", "Bi", "O", "O", "Cl", "Pb", "Pb", "Pb", "Pb", "Pb", "Pb", "Pb", "Pb", "Pb", "Pb", "Pb", "Pb", "Pb", "Pb", "Pb", "Pb", "Pb", "Pb", "Pb", "Pb", "Pb", "Pb", "Pb", "Pb", "Pb", "Pb", "Pb", "Pb", "Pb", "Pb", "Pb", "Pb", "Pb", "Pb", "Pb", "Pb", "Pb", "Pb", "Pb", "Pb", "Pb", "Pb", "Pb", "Pb", "Pb", "Pb", "Pb", "Pb", "Pb", "Pb", "Pb", "Pb", "Pb", "Pb", "Pb", "Pb", "Pb", "Pb", "Pb", "Pb", "Pb", "Pb", "Pb", "Pb", "Pb", "Pb", "Pb", "Pb", "Pb", "Pb", "Pb", "Pb", "Pb", "Pb", "Pb", "Pb", "Pb", "Pb", "Pb", "Pb", "Pb", "Pb", "Pb", "Pb", "Pb"], "positions_A": [[-22.514, 9.378, 25.734], [-20.588, 11.302, 27.12], [-20.587, 11.303, 23.214], [-22.514, 11.303, 24.45], [-20.588, 9.377, 24.453], [-22.519, 9.372, 21.721], [-22.514, 13.228, 25.734], [-20.586, 15.154, 27.121], [-20.585, 15.153, 23.215], [-22.512, 15.154, 24.455], [-20.586, 13.227, 24.455], [-22.515, 13.227, 21.727], [-22.512, 17.08, 25.736], [-20.584, 19.006, 27.119], [-20.585, 19.002, 23.212], [-22.511, 19.004, 24.454], [-20.585, 17.078, 24.455], [-22.507, 17.072, 21.734], [-18.664, 9.374, 25.738], [-16.734, 11.303, 27.121], [-16.74, 11.304, 23.222], [-18.663, 11.303, 24.458], [-16.736, 9.376, 24.458], [-18.661, 9.381, 21.74], [-18.664, 13.227, 25.741], [-16.734, 15.156, 27.121], [-16.742, 15.153, 23.218], [-18.661, 15.153, 24.458], [-16.737, 13.228, 24.46], [-18.661, 13.227, 21.727], [-18.662, 17.08, 25.739], [-16.735, 19.007, 27.119], [-16.74, 19.004, 23.215], [-18.661, 19.004, 24.455], [-16.737, 17.08, 24.455], [-18.663, 17.072, 21.72], [-14.809, 9.379, 25.738], [-12.879, 11.302, 27.119], [-12.882, 11.301, 23.214], [-14.808, 11.303, 24.458], [-12.882, 9.376, 24.454], [-14.811, 9.371, 21.741], [-14.809, 13.229, 25.738], [-12.881, 15.154, 27.119], [-12.88, 15.152, 23.217], [-14.809, 15.154, 24.456], [-12.882, 13.228, 24.456], [-14.813, 13.223, 21.752], [-14.81, 17.079, 25.736], [-12.882, 19.006, 27.12], [-12.884, 19.005, 23.216], [-14.811, 19.006, 24.454], [-12.882, 17.08, 24.456], [-14.813, 17.081, 21.746], [-10.956, 9.377, 25.733], [-9.03, 11.302, 27.118], [-9.031, 11.301, 23.206], [-10.956, 11.302, 24.452], [-9.031, 9.377, 24.45], [-10.958, 9.372, 21.73], [-10.956, 13.227, 25.736], [-9.03, 15.154, 27.119], [-9.031, 15.154, 23.217], [-10.957, 15.154, 24.457], [-9.032, 13.228, 24.452], [-10.965, 13.226, 21.723], [-10.958, 17.082, 25.739], [-9.029, 19.005, 27.119], [-9.032, 19.004, 23.215], [-10.957, 19.006, 24.456], [-9.032, 17.08, 24.456], [-10.965, 17.079, 21.728], [0.785, 10.262, 18.551], [0.555, 6.861, 18.553], [0.33, 3.455, 18.536], [0.1, 0.05, 18.533], [-2.377, 8.88, 18.569], [-2.614, 5.489, 18.551], [-2.845, 2.101, 18.557], [-5.324, 10.952, 18.525], [-5.544, 7.544, 18.526], [-5.778, 4.135, 18.539], [-6.01, 0.73, 18.553], [-8.499, 9.576, 18.563], [-8.723, 6.194, 18.546], [-8.956, 2.804, 18.537], [-11.684, 8.197, 18.54], [-11.901, 4.792, 18.554], [-12.122, 1.397, 18.561], [2.719, 9.968, 15.743], [-12.914, 6.57, 15.743], [-13.14, 3.172, 15.743], [-9.515, 11.328, 15.743], [-0.453, 8.609, 15.743], [-0.68, 5.211, 15.743], [-0.906, 1.812, 15.743], [-3.398, 10.648, 15.743], [-3.625, 7.25, 15.743], [-3.852, 3.852, 15.743], [-4.078, 0.453, 15.743], [-6.57, 9.289, 15.743], [-6.797, 5.89, 15.743], [-7.023, 2.492, 15.743], [-9.742, 7.93, 15.743], [-9.968, 4.531, 15.743], [-10.195, 1.133, 15.743], [-10.648, 9.742, 12.784], [-10.875, 6.344, 12.784], [-11.101, 2.945, 12.784], [-7.476, 11.101, 12.784], [1.586, 8.383, 12.784], [1.359, 4.984, 12.784], [-14.273, 1.586, 12.784], [-1.359, 10.422, 12.784], [-1.586, 7.023, 12.784], [-1.812, 3.625, 12.784], [-2.039, 0.227, 12.784], [-4.531, 9.062, 12.784], [-4.758, 5.664, 12.784], [-4.984, 2.266, 12.784], [-7.703, 7.703, 12.784], [-7.93, 4.305, 12.784], [-8.156, 0.906, 12.784], [-8.609, 9.515, 9.8], [-8.836, 6.117, 9.8], [-9.062, 2.719, 9.8], [-5.437, 10.875, 9.8], [-11.781, 8.156, 9.8], [-12.008, 4.758, 9.8], [-12.234, 1.359, 9.8], [0.68, 10.195, 9.8], [0.453, 6.797, 9.8], [0.227, 3.398, 9.8], [0.0, 0.0, 9.8], [-2.492, 8.836, 9.8], [-2.719, 5.437, 9.8], [-2.945, 2.039, 9.8], [-5.664, 7.476, 9.8], [-5.89, 4.078, 9.8], [-6.117, 0.68, 9.8], [-6.57, 9.289, 7.0], [-6.797, 5.89, 7.0], [-7.023, 2.492, 7.0], [-3.398, 10.648, 7.0], [-9.742, 7.93, 7.0], [-9.968, 4.531, 7.0], [-10.195, 1.133, 7.0], [2.719, 9.968, 7.0], [-12.914, 6.57, 7.0], [-13.14, 3.172, 7.0], [-9.515, 11.328, 7.0], [-0.453, 8.609, 7.0], [-0.68, 5.211, 7.0], [-0.906, 1.812, 7.0], [-3.625, 7.25, 7.0], [-3.852, 3.852, 7.0], [-4.078, 0.453, 7.0]]}, "structure_after_dft": {"cell_A": [[3.851, 11.554, 0.0], [-15.406, 0.0, 0.0], [0.0, 0.0, 34.121]], "symbols": ["Bi", "Cl", "Bi", "O", "O", "Cl", "Bi", "Cl", "Bi", "O", "O", "Cl", "Bi", "Cl", "Bi", "O", "O", "Cl", "Bi", "Cl", "Bi", "O", "O", "Cl", "Bi", "Cl", "Bi", "O", "O", "Cl", "Bi", "Cl", "Bi", "O", "O", "Cl", "Bi", "Cl", "Bi", "O", "O", "Cl", "Bi", "Cl", "Bi", "O", "O", "Cl", "Bi", "Cl", "Bi", "O", "O", "Cl", "Bi", "Cl", "Bi", "O", "O", "Cl", "Bi", "Cl", "Bi", "O", "O", "Cl", "Bi", "Cl", "Bi", "O", "O", "Cl", "Pb", "Pb", "Pb", "Pb", "Pb", "Pb", "Pb", "Pb", "Pb", "Pb", "Pb", "Pb", "Pb", "Pb", "Pb", "Pb", "Pb", "Pb", "Pb", "Pb", "Pb", "Pb", "Pb", "Pb", "Pb", "Pb", "Pb", "Pb", "Pb", "Pb", "Pb", "Pb", "Pb", "Pb", "Pb", "Pb", "Pb", "Pb", "Pb", "Pb", "Pb", "Pb", "Pb", "Pb", "Pb", "Pb", "Pb", "Pb", "Pb", "Pb", "Pb", "Pb", "Pb", "Pb", "Pb", "Pb", "Pb", "Pb", "Pb", "Pb", "Pb", "Pb", "Pb", "Pb", "Pb", "Pb", "Pb", "Pb", "Pb", "Pb", "Pb", "Pb", "Pb", "Pb", "Pb", "Pb", "Pb", "Pb", "Pb", "Pb", "Pb", "Pb", "Pb", "Pb", "Pb"], "positions_A": [[-22.512, 9.378, 25.688], [-20.589, 11.302, 27.068], [-20.587, 11.302, 23.164], [-22.512, 11.302, 24.415], [-20.587, 9.376, 24.416], [-22.506, 9.376, 21.731], [-22.512, 13.228, 25.686], [-20.588, 15.153, 27.068], [-20.584, 15.154, 23.164], [-22.512, 15.154, 24.415], [-20.586, 13.229, 24.415], [-22.507, 13.228, 21.732], [-22.511, 17.078, 25.689], [-20.588, 19.004, 27.068], [-20.585, 19.003, 23.167], [-22.511, 19.004, 24.416], [-20.586, 17.079, 24.416], [-22.509, 17.083, 21.731], [-18.662, 9.375, 25.689], [-16.736, 11.3, 27.069], [-16.737, 11.302, 23.168], [-18.661, 11.301, 24.417], [-16.735, 9.376, 24.418], [-18.665, 9.378, 21.737], [-18.662, 13.226, 25.689], [-16.737, 15.151, 27.07], [-16.738, 15.153, 23.167], [-18.661, 15.153, 24.417], [-16.736, 13.227, 24.418], [-18.662, 13.231, 21.732], [-18.661, 17.078, 25.69], [-16.738, 19.004, 27.07], [-16.738, 19.005, 23.166], [-18.661, 19.004, 24.418], [-16.736, 17.079, 24.418], [-18.657, 17.079, 21.731], [-14.809, 9.378, 25.69], [-12.882, 11.3, 27.069], [-12.88, 11.302, 23.168], [-14.809, 11.301, 24.417], [-12.882, 9.376, 24.417], [-14.813, 9.369, 21.739], [-14.81, 13.228, 25.69], [-12.882, 15.152, 27.069], [-12.879, 15.155, 23.173], [-14.809, 15.153, 24.419], [-12.882, 13.227, 24.419], [-14.814, 13.22, 21.745], [-14.811, 17.078, 25.69], [-12.883, 19.004, 27.07], [-12.884, 19.005, 23.169], [-14.809, 19.004, 24.418], [-12.882, 17.079, 24.42], [-14.815, 17.078, 21.747], [-10.956, 9.376, 25.688], [-9.033, 11.301, 27.068], [-9.031, 11.301, 23.161], [-10.956, 11.302, 24.415], [-9.032, 9.377, 24.415], [-10.955, 9.383, 21.732], [-10.955, 13.226, 25.69], [-9.031, 15.152, 27.068], [-9.031, 15.154, 23.166], [-10.956, 15.154, 24.418], [-9.032, 13.228, 24.414], [-10.955, 13.23, 21.732], [-10.956, 17.08, 25.692], [-9.031, 19.004, 27.068], [-9.03, 19.004, 23.169], [-10.957, 19.005, 24.418], [-9.032, 17.08, 24.417], [-10.96, 17.075, 21.733], [0.78, 10.261, 18.432], [0.55, 6.864, 18.422], [0.316, 3.455, 18.43], [0.099, 0.04, 18.43], [-2.38, 8.874, 18.44], [-2.611, 5.488, 18.435], [-2.848, 2.095, 18.421], [-5.335, 10.948, 18.444], [-5.561, 7.537, 18.44], [-5.783, 4.125, 18.436], [-6.008, 0.716, 18.44], [-8.507, 9.58, 18.426], [-8.733, 6.189, 18.442], [-8.957, 2.797, 18.444], [-11.678, 8.183, 18.431], [-11.907, 4.783, 18.432], [-12.132, 1.402, 18.436], [2.719, 9.968, 15.699], [-12.914, 6.57, 15.699], [-13.14, 3.172, 15.699], [-9.515, 11.328, 15.699], [-0.453, 8.609, 15.699], [-0.68, 5.211, 15.699], [-0.906, 1.812, 15.699], [-3.398, 10.648, 15.699], [-3.625, 7.25, 15.699], [-3.852, 3.852, 15.699], [-4.078, 0.453, 15.699], [-6.57, 9.289, 15.699], [-6.797, 5.89, 15.699], [-7.023, 2.492, 15.699], [-9.742, 7.93, 15.699], [-9.968, 4.531, 15.699], [-10.195, 1.133, 15.699], [-10.648, 9.742, 12.809], [-10.875, 6.344, 12.809], [-11.101, 2.945, 12.809], [-7.476, 11.101, 12.809], [1.586, 8.383, 12.809], [1.359, 4.984, 12.809], [-14.273, 1.586, 12.809], [-1.359, 10.422, 12.809], [-1.586, 7.023, 12.809], [-1.812, 3.625, 12.809], [-2.039, 0.227, 12.809], [-4.531, 9.062, 12.809], [-4.758, 5.664, 12.809], [-4.984, 2.266, 12.809], [-7.703, 7.703, 12.809], [-7.93, 4.305, 12.809], [-8.156, 0.906, 12.809], [-8.609, 9.515, 9.888], [-8.836, 6.117, 9.888], [-9.062, 2.719, 9.888], [-5.437, 10.875, 9.888], [-11.781, 8.156, 9.888], [-12.008, 4.758, 9.888], [-12.234, 1.359, 9.888], [0.68, 10.195, 9.888], [0.453, 6.797, 9.888], [0.227, 3.398, 9.888], [0.0, 0.0, 9.888], [-2.492, 8.836, 9.888], [-2.719, 5.437, 9.888], [-2.945, 2.039, 9.888], [-5.664, 7.476, 9.888], [-5.89, 4.078, 9.888], [-6.117, 0.68, 9.888], [-6.57, 9.289, 7.187], [-6.797, 5.89, 7.187], [-7.023, 2.492, 7.187], [-3.398, 10.648, 7.187], [-9.742, 7.93, 7.187], [-9.968, 4.531, 7.187], [-10.195, 1.133, 7.187], [2.719, 9.968, 7.187], [-12.914, 6.57, 7.187], [-13.14, 3.172, 7.187], [-9.515, 11.328, 7.187], [-0.453, 8.609, 7.187], [-0.68, 5.211, 7.187], [-0.906, 1.812, 7.187], [-3.625, 7.25, 7.187], [-3.852, 3.852, 7.187], [-4.078, 0.453, 7.187]]}}], "notes_on_the_results": {"notes": ["in the slab's own method the sheet's conduction edge lies at −0.23 eV from the Fermi level, so with 0.1 eV of smearing electrons enter that band and hold the Fermi level there; the electron barrier uses HSE06's edge with its spin–orbit shift, which lies at −0.21 eV from that one", "a negative electron barrier means that there is none, and its size is overstated, by up to 0.21 eV, since in the slab's own method, which has no spin–orbit coupling, that band begins to fill so much later"]}, "run_times": ["starting structure from the learned potential PET-MAD, 2 runs (140 to 157 atoms): 40 to 48 s each on 16 vCPUs (AMD EPYC).", "r²SCAN+rVV10 relaxation in our DFT code, 2 runs (140 to 157 atoms): 698 to 773 s each on 60 vCPUs (AMD EPYC).", "r²SCAN+rVV10 single point in our DFT code, 2 runs (140 to 157 atoms): 247 to 270 s each on 60 vCPUs (AMD EPYC).", "r²SCAN+rVV10 single points on the whole and its two parts in our DFT code, 2 runs (140 to 157 atoms): 234 to 257 s each on 60 vCPUs (AMD EPYC).", "HSE06 run on the free sheet of BiOCl for its spin–orbit shifts, without the coupling, started from r²SCAN, in our DFT code (6 atoms): 737 s on 16 vCPUs (Intel Xeon).", "HSE06 run on the free sheet of BiOCl for its spin–orbit shifts, with the coupling, started from r²SCAN, in our DFT code (6 atoms): 1,462 s on 16 vCPUs (Intel Xeon)."]}